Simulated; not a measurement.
{"formula": "AlV4S8", "space_group": "F-43m", "property": "relaxed structure and ground state", "method": {"name": "PBEsol", "program": "VASP 6.6.1", "in_general": "The crystal is relaxed with density functional theory in VASP, a plane-wave PAW code, using PBEsol, a GGA functional, with spin. DFT starts from a learned potential's guess (PET-MAD or PET-OMat) where that lies near the starting structure, and from the starting structure too where the guess goes far. A few collinear magnetic orders are tried wherever a moment survives, and the relaxation keeps the starting symmetry unless such an order lowers it. All this is at 0 K, for perfectly ordered crystals, without zero-point energy, spin–orbit coupling, a Hubbard U or long-range dispersion forces. VASP gives the energies, forces and stresses, and our own optimiser moves the atoms and the cell, with the stress corrected for the finite cutoff.", "caveats": ["The ground state's runs didn't search the filling of the open d or f shell, so a state of lower energy, perhaps with a gap, may have been missed."]}, "caution": "Some of these results are doubtful; see the notes after them.", "structure": {"cell": {"a": 9.511}, "sites": [["Al", "4a", 0, 0, 0], ["V", "16e", 0.3961, 0.3961, 0.3961], ["S", "16e", 0.1367, 0.1367, 0.1367], ["S", "16e", 0.6305, 0.6305, 0.6305]], "relaxed_in": "PBEsol", "starting_structure": "a calculated one from the Materials Project", "before_relaxation": {"space_group": "F-43m", "cell": {"a": 9.713}, "sites": [["Al", "4a", 0, 0, 0], ["V", "16e", 0.3944, 0.3944, 0.3944], ["S", "16e", 0.1354, 0.1354, 0.1354], ["S", "16e", 0.6293, 0.6293, 0.6293]]}}, "values": {"volume_Å3_per_atom": 16.54, "density_g_per_cm3": 3.76, "formation_energy_eV_per_atom": -1.056, "band_gap_eV": 0.0, "magnetic_order": "ferromagnetic", "net_spin_moment_μB_per_formula_unit": 0.53, "largest_atomic_spin_moment_μB": 0.11}, "notes_on_the_results": {"notes": ["Relaxed AlV₄S₈: space group F-43m, 13 atoms in the primitive cell, 16.54 Å³ per atom, 3.76 g/cm³", "Neighbours: Al has 4 S at 2.25 Å [AlS₄ tetrahedron]. V has 6 S (3 at 2.26 and 3 at 2.51 Å) and 3 V at 2.80 Å [VS₆ octahedron, uneven bonds, angles 75 to 102°]. S1 has 1 Al at 2.25 Å and 3 V at 2.51 Å. S2 has 3 V at 2.26 Å.", "Formation energy: −1.056 eV per atom, from fcc Al (space group Fm-3m), bcc V (space group Im-3m) and orthorhombic S₈ (space group Fddd).", "Magnetism: undecided, since the lowest states are too close to rank with confidence. One has no moments, and the results here are for another, which is ferromagnetic, with a net moment of 0.53 μB per formula unit (μ₀M = 0.029 T). The moments within atomic spheres, whose radii are about 0.4 of each atom's shortest bond and so grow with it, are V 0.11 μB. DFT often gives a metal weak moments that the real one lacks, so these may not be real.", "This is the lowest state found from six collinear starts. On the structure relaxed from parallel spins, rougher runs with fewer k-points give the states these energies in meV per V: parallel, 0; no moments, +1.1. With the full k-points, and relaxed only where that promised a gain, the best other state lies 0.8 meV per V higher.", "Band gap (PBEsol): none, so it is a metal. The density of states at the Fermi level, averaged over about 0.1 eV, is 0.62 per eV per atom. Its spin polarisation is 30%, in favour of the majority spin. It isn't a half-metal: the minority spin has a gap of 0.13 eV, but the Fermi level lies 0.15 eV above it."]}, "run_times": {"this_calculation": ["VASP, PBEsol single point, 8 runs (13 atoms): from 30 s (5×5×5 k-mesh, light settings) to 2.0 min (128 k-points, spin-polarised, light settings) on 16 vCPUs, summing to 9.2 min.", "VASP, PBEsol single point, 3 runs (26 atoms, 64 k-points, spin-polarised, light settings): 3.5 to 19 min each on 32 vCPUs, summing to 27 min.", "The learned potential PET-OMat, finite-difference Hessian to precondition DFT's relaxation, 2 runs (13 atoms): 8 s each on 4 vCPUs (Intel Xeon).", "VASP, PBEsol relaxation, 2 runs (13 atoms, 5×5×5 k-mesh, spin-polarised, 4 steps): 3.3 to 3.7 min each on 16 vCPUs (Intel Xeon).", "VASP, PBEsol single point with band energies (13 atoms, 6×6×6 k-mesh, bands at 32 k-points, spin-polarised): 3.0 min on 16 vCPUs (Intel Xeon).", "Together these used 20 vCPU-hours."]}}